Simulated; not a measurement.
{"formula": "InTi3Te6", "space_group": "P2_1/m", "property": "magnetic ground state among collinear orders", "method": {"name": "r²SCAN+rVV10", "program": "dft", "known_error": "On metals with no moment on V to Ni or in an f shell in our tests, it told rightly whether a magnet has a net moment or is an antiferromagnet in 4 of 7, gave moments to 7 of 18 that have no magnetic order, and made weak magnets' moments several times too large. Its competing phases and elements may have used any of our builds. Put on one zero, their energies agreed within 0.13 meV per atom in nine of ten, but about one magnetic run in fifty ended in another state."}, "notes": ["The moments are spins alone, and a site's is that within a sphere whose radius is about 0.4 of its atom's shortest bond.", "A label such as Ti1 counts that element's sites, in the structure's order.", "The values with spin–orbit coupling rest on a further run, with no atom moved and the spins started along c. All the others leave it out."], "caution": "Some of these results are doubtful; see the notes after them.", "structure": {"cell": {"a": 12.128, "b": 3.822, "c": 12.315, "beta": 107.71}, "sites": [["In", "2e", 0.1148, 0.25, 0.3815], ["Ti", "2e", 0.1485, 0.25, 0.0382], ["Ti", "2e", 0.5185, 0.25, 0.6447], ["Ti", "2e", 0.705, 0.25, 0.2719], ["Te", "2e", 0.1275, 0.25, 0.6418], ["Te", "2e", 0.3236, 0.25, 0.2479], ["Te", "2e", 0.4547, 0.25, 0.8387], ["Te", "2e", 0.642, 0.25, 0.474], ["Te", "2e", 0.7572, 0.25, 0.0618], ["Te", "2e", 0.9505, 0.25, 0.8557]], "relaxed_in": "r²SCAN+rVV10", "starting_structure": "a calculated one from the Alexandria database"}, "values": {"magnetic_order": "antiferromagnetic", "kind_of_order_is_decided_in_this_method": false, "net_moment_μB_per_formula_unit": 0.0, "site_moments_μB": {"Ti1": [0.18, -0.18], "Ti2": [0.37, -0.37], "Ti3": [0.29, -0.29], "Te1": [0.03, -0.03], "Te2": [0.04, -0.04], "Te3": [0.03, -0.03], "Te5": [0.04, -0.04]}, "with_spin_orbit": {"sizes_of_spin_moments_μB": {"Ti": {"from": 0.19, "to": 0.36}}}, "without_it_on_the_same_k_points": {"sizes_of_spin_moments_μB": {"Ti": {"from": 0.17, "to": 0.32}}}, "list_of_orders": [{"order": "the ground state's order (spins opposed in none of the Ti2–Ti2 pairs at 3.82 Å, all at 3.88 Å, all of the Ti2–Ti3 pairs at 5.66 Å, none of the Ti3–Ti3 pairs at 7.28 Å and 1/3 of the Ti1–Ti2 pairs at 7.42 Å)", "energy_meV_per_magnetic_atom": 0.0}, {"order": "parallel spins (0.3 to 0.5 μB on only 2/3 of the Ti)", "energy_meV_per_magnetic_atom": 0}, {"order": "spins opposed in none of the Ti2–Ti2 pairs at 3.82 Å, all at 3.88 Å, all of the Ti2–Ti3 pairs at 5.66 Å and all of the Ti3–Ti3 pairs at 7.28 Å (0.2 μB on only 2/3 of the Ti)", "energy_meV_per_magnetic_atom": 0.8}]}, "ground_state": {"method": "r²SCAN+rVV10", "program": "dft", "energy_above_hull_meV_per_atom": 88}, "notes_on_the_results": {"notes": ["By their coarse meshes of k-points, the list's energies can be several meV off.", "The magnetic order is undecided, since the lowest states are too close to rank with confidence. One of them has a net moment of 0.8 μB per formula unit, and the values are for another. Spins are parallel out to 3.82 Å, and opposed in all of the Ti2–Ti2 pairs at 3.95 Å and in all of the Ti2–Ti3 pairs at 5.70 Å. That leaves out the Ti atoms with smaller moments. The pairs that Te bridges at over 140° are Ti–Te–Ti at 5.70 Å (166°), all opposed. DFT often gives a metal weak moments that the real one lacks, so this one's may not be real.", "This is the lowest state found from 23 collinear starts. The list's distances and energies, per magnetic atom, are from rougher runs with fewer k-points, on the structure relaxed from parallel spins. With the two compared states relaxed and with the full k-points, this state lies 0.7 meV per magnetic atom below parallel spins. The list leaves out further states, from +1.1 up. The atoms that count as magnetic here are 2/3 of the Ti."]}}